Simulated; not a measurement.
{"formula": "Ta12MoO33", "space_group": "C2", "property": "elastic stiffness", "method": {"name": "r²SCAN, from the stresses under strains of about 1% with the atoms relaxed, at 0 K", "program": "dft", "known_error": "In our tests of r²SCAN on semiconductors and insulators without moments, the bulk modulus was typically 6% from the measured one (167 crystals), and the shear modulus 4%, mostly too high (57)."}, "notes": ["The constants are the independent ones, in Voigt's notation, with x along a and y in the plane of a and b.", "The first three moduli are a polycrystal's, as Hill's means of Reuss's and Voigt's bounds, and they give the sound speeds and the Debye temperature. The hydrostatic bulk modulus is a single crystal's, in the limit of zero pressure. The minimum conductivity is Cahill's estimate of what vibrations alone would carry in the same solid fully disordered, at high temperature, and isn't the crystal's.", "An elastically stable crystal can still have unstable vibrations.", "The values leave out spin–orbit coupling.", "The remaining notes are on the crystal's structure and ground state.", "The gap in r²SCAN is typically 20 to 30% too narrow, by our tests."], "values": {"bulk_modulus_GPa": 189, "shear_modulus_GPa": 79.4, "young_modulus_GPa": 209, "poisson_ratio": 0.32, "elastically_stable": true, "elastic_constants_GPa": {"C11": 334, "C12": 129, "C13": 89.2, "C22": 365, "C23": 114, "C33": 344, "C44": 55.4, "C55": 97.8, "C66": 52.2, "C15": -53.9, "C25": -3.6, "C35": 59.9, "C46": 2.2}, "density_g_per_cm3": 7.31, "hydrostatic_bulk_modulus_GPa": 189, "bulk_modulus_bounds_GPa": [189, 190], "shear_modulus_bounds_GPa": [70.3, 88.4], "universal_anisotropy_index": 1.3, "bulk_over_shear_modulus": 2.38, "young_moduli_along_x_y_z_GPa": [235, 295, 245], "linear_compressibilities_along_x_y_z_per_TPa": [1.9, 1.46, 1.94], "longitudinal_sound_speed_km_per_s": 6.35, "transverse_sound_speed_km_per_s": 3.3, "mean_sound_speed_km_per_s": 3.69, "debye_temperature_K": 458, "minimum_lattice_thermal_conductivity_W_per_m_K": 1.3}, "structure": {"cell": {"a": 22.381, "b": 3.821, "c": 17.799, "beta": 123.43}, "sites": [["Ta", "4c", 0.035, 0.0015, 0.2862], ["Ta", "4c", 0.0831, 0, 0.6192], ["Ta", "4c", 0.1305, 0.504, 0.2322], ["Ta", "4c", 0.1337, 0.9953, 0.955], ["Ta", "4c", 0.2016, 0.0007, 0.5263], ["Ta", "4c", 0.2474, 0.4982, 0.1372], ["Mo", "2a", 0, 0.2481, 0], ["O", "2b", 0, -0.0002, 0.5], ["O", "4c", 0.0241, 0.0008, 0.6738], ["O", "4c", 0.0337, 0.5005, 0.0982], ["O", "4c", 0.049, -0.0001, 0.8442], ["O", "4c", 0.0504, 0.5015, 0.2696], ["O", "4c", 0.0719, 0.999, 0.0135], ["O", "4c", 0.0898, 0.5, 0.6311], ["O", "4c", 0.1058, 0.002, 0.2307], ["O", "4c", 0.1225, 0.0011, 0.4029], ["O", "4c", 0.1472, 0.0004, 0.5739], ["O", "4c", 0.1492, 0.4976, 0.9905], ["O", "4c", 0.1751, -0.0009, 0.7498], ["O", "4c", 0.1786, 0.4992, 0.1748], ["O", "4c", 0.1969, -0.0015, 0.9183], ["O", "4c", 0.2074, 0.501, 0.3491], ["O", "4c", 0.2218, 0.5008, 0.5189], ["O", "4c", 0.2233, -0.0019, 0.1013]], "relaxed_in": "r²SCAN", "starting_structure": "a calculated one from the Materials Project"}, "ground_state": {"method": "r²SCAN", "program": "dft", "energy_above_hull_meV_per_atom": 0, "magnetic_order": "none"}, "run_times": {"this_property": ["r²SCAN relaxation in a fixed cell for the elastic constants, 7 runs (46 atoms, 48 k-points): from 55 s (4 steps) to 4.0 min (8 steps) on 16 vCPUs, summing to 18 min.", "r²SCAN relaxation in a fixed cell for the elastic constants, 2 runs (46 atoms, 48 k-points): 8 s (8 steps) and 10 s (9 steps) on one H100 GPU.", "Together these used 4.7 vCPU-hours and 18 s of an H100."]}}